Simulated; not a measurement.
{"formula": "CH7CuN9", "space_group": "C2/c", "property": "vacancy", "of": {"defect": "N vacancy", "site": ["N", "8f", 0.1111, -0.0008, 0.0646], "charge": 0}, "method": {"name": "r²SCAN+rVV10 supercell, relaxed in a fixed cell", "program": "dft", "known_error": "In 25 pure metals the vacancy's energy was 0.3 eV from the measured one on average and up to 1.1 eV off, and five vacancies other than O's in compounds with a gap were 0.2 to 1.1 eV too low; no alloy or metallic compound was checked, and of magnetic compounds only two oxides, whose O vacancies were 0.3 and 0.9 eV too high."}, "notes": ["It is in an antiferromagnetic supercell of 108 atoms that repeats every 10.3 Å.", "This functional tends to spread electrons that may really be localised, with a distortion and a deep level, and no starting structure was made to localise a single one.", "Only the neutral defect was calculated, though in a crystal with a gap a charged one may cost less.", "An element's sites are numbered in the order in which the structure lists them.", "The remaining notes are on the crystal's structure and ground state.", "r²SCAN makes azides too stable beside N₂. So an azide can seem stable though the real one would release energy by giving off N₂.", "Without a U, the gap in r²SCAN+rVV10 of a compound with moments on an open d shell can be several times too narrow.", "r²SCAN+rVV10 can choose the wrong magnetic order, or give one to a crystal that really has none."], "caution": "Some of these results are doubtful; see the notes after them.", "structure": {"cell": {"a": 11.586, "b": 5.663, "c": 10.769, "beta": 114.98}, "sites": [["Cu", "4c", 0.25, 0.25, 0], ["C", "4e", 0, 0.7717, 0.25], ["N", "4a", 0, 0, 0], ["N", "8f", 0.0544, 0.4125, 0.3036], ["N", "8f", 0.0913, 0.3629, 0.8392], ["N", "8f", 0.1111, -0.0008, 0.0646], ["N", "8f", 0.2379, 0.4847, 0.6167], ["H", "4e", 0, 0.9619, 0.25], ["H", "8f", 0.1535, 0.3965, 0.5765], ["H", "8f", 0.1949, 0.1415, 0.3715], ["H", "8f", 0.2548, 0.463, 0.2135]], "relaxed_in": "r²SCAN+rVV10", "starting_structure": "a measured one from the Crystallography Open Database"}, "values": {"formation_energy_with_its_atom_put_in_its_element_eV": -1.14, "the_same_with_no_atom_moved_eV": -0.44, "element_as": "N₂ molecules", "change_of_net_moment_muB": null}, "ground_state": {"method": "r²SCAN+rVV10", "program": "dft", "energy_above_hull_meV_per_atom": 209, "magnetic_order": "antiferromagnetic"}, "notes_on_the_results": {"notes": ["Those differ slightly, which adds to the error of any difference between the runs, and can by itself fail a check.", "Of the sites that DFT relaxed, the cheapest is N4. Since its energy is below zero, the perfect crystal would give up some N to the element.", "Relaxing moves the nearest atom, N, by 0.53 Å inwards. The distances that shorten by 0.4 Å or more, to under 3.6 Å, are 1 N–N from 3.96 to 3.52 Å, 2 H–N from 3.78 to 3.11 Å, 2 H–N from 3.52 to 3.10 Å and 1 H–N from 3.97 to 3.47 Å. One further N atom moves by 0.6 Å.", "It has a net moment of 1.98 μB. This cell's electrons don't divide between the spins in whole numbers, as a lone defect's would, so its moment is unsure. The crystal's gap in r²SCAN+rVV10 is 1.15 eV, and the vacancy leaves 1.0 electrons in the conduction band or near it. In so small a cell, the vacancy's energy can lie 0.5 eV from a lone one's.", "A learned potential (PET-OMat) gave DFT its first guesses, and found no other low minimum by pushing the atoms around this vacancy. From the undistorted crystal, DFT reached the same energy. Also relaxed: N1, 0.01 eV higher (its largest move is N's 0.64 Å, its shortest new contact is N–N at 1.10 Å and its highest filled level lies about 1.1 eV above the valence band). Further sites were relaxed only with that potential, which puts N3, N2 and N5 higher, though it can misrank them."]}, "run_times": {"this_property": ["The learned potential PET-OMat, relaxations of a supercell with a vacancy (107 atoms, 5 defect positions): 8.1 min on 16 vCPUs (AMD EPYC).", "r²SCAN+rVV10 relaxation in a fixed cell, 6 runs (9 k-points, spin-polarised): from 39 s (107 atoms, 2 steps) to 2.2 min (107 atoms, 11 steps) on 16 vCPUs (AMD EPYC), summing to 7.1 min.", "r²SCAN+rVV10 single point, 10 runs (spin-polarised): from 11 s (36 atoms, 81 k-points) to 1.9 min (107 atoms, 3×3×3 k-mesh) on 16 vCPUs (AMD EPYC), summing to 7.2 min.", "r²SCAN+rVV10 relaxation in a fixed cell (107 atoms, 9 k-points, spin-polarised, 9 steps): 21 min on 16 vCPUs (AMD EPYC).", "Together these used 12 vCPU-hours.", "Its runs, timed or not, include those on the perfect crystal, but not any shared ones behind its element's energy."]}}